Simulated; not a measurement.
{"formula": "La2Ag2Sn", "space_group": "P4/mbm", "property": "orbital make-up of the electronic states", "method": {"name": "r²SCAN, with Löwdin's projections of the states", "program": "our DFT code", "known_error": "In our tests on 61 crystals, our DFT code and VASP agreed within 0.05 eV on a centre and 1 point on a share nine times in ten, but another choice of orbitals often changes a share by 10 to 60% of itself, and typically moves a centre by 0.1 eV, or by 0.3 for an early metal's d and 0.7 for a metal's p."}, "notes": ["Our DFT code projects the states on free atoms' orbitals, made orthogonal by Löwdin's method, and our own script averages over energy, so counts and shares are approximate.", "A shell's centre is the mean energy of the middle 80% of its filled states, over all its element's atoms, and its marks are the means around their 10% and 90% points. Its count includes its share of the bonds, so a formally empty shell has one too.", "Energies are from the Fermi level, and states are counted down to −12 eV, or −17 for La 5d, Sn 5s and Sn 5p. A shell may have gaps between its marks, so its centre is a mean and needn't be a level. Weight in a distant band can pull a mark far out, and the centre too.", "Densities of states are of both spins, and are converged to about 5%, except beside narrow peaks and in dips. Those at the Fermi level are averaged over about 0.1 eV, so beside a steep edge they take in its tail.", "The rest of the states lies in shells that aren't named, such as most elements' outer s, or in no orbital, as between the atoms. Most metals' empty p shells aren't projected on, so their neighbours' counts and shares take in part of that weight.", "The d shell of La is wide enough to take in part of the neighbours' states, so its weight in the filled states and at the Fermi level can be too high.", "The f shell of La is empty in the free atom, so its count is mixed in from other states, and its weight in the filled states and at the Fermi level depends much on the projection.", "These states are calculated without spin–orbit coupling, which would split Sn 5p."], "values": {"filled_shells": {"La 5d": {"electrons_per_atom": 2.2, "centre_eV": -1.89, "lower_mark_eV": -5.7, "upper_mark_eV": -0.2}, "La 4f": {"electrons_per_atom": 0.2, "centre_eV": -1.55, "lower_mark_eV": -5.3, "upper_mark_eV": -0.2}, "Ag 4d": {"electrons_per_atom": 9.7, "centre_eV": -5.31, "lower_mark_eV": -5.9, "upper_mark_eV": -4.7}, "Sn 5s": {"electrons_per_atom": 1.5, "centre_eV": -7.21, "lower_mark_eV": -7.9, "upper_mark_eV": -3.6}, "Sn 5p": {"electrons_per_atom": 3.1, "centre_eV": -1.85, "lower_mark_eV": -4.4, "upper_mark_eV": -0.4}}, "states_at_the_fermi_level_per_eV_per_atom": 0.6, "mean_states_per_eV_per_atom_in_ranges_from_the_fermi_level": {"−1.5 to 0 eV": 0.64, "−0.3 to 0 eV": 0.77, "0 to 0.3 eV": 0.62, "0 to 1.5 eV": 0.78}, "shares_at_the_fermi_level_percent": {"La 5d": 62, "Sn 5p": 12, "La 4f": 6, "Ag 4d": 3, "the rest": 16}, "states_at_the_fermi_level_per_eV_per_atom_of_its_element": {"La 5d": 0.93, "La 4f": 0.088, "Ag 4d": 0.048, "Sn 5s": 0.013, "Sn 5p": 0.36}}, "structure": {"cell": {"a": 7.756, "c": 4.477}, "sites": [["La", "4g", 0.1787, 0.6787, 0], ["Ag", "4h", 0.3749, 0.8749, 0.5], ["Sn", "2b", 0, 0, 0.5]], "relaxed_in": "r²SCAN", "starting_structure": "a calculated one from the Alexandria database"}, "ground_state": {"method": "r²SCAN", "program": "our DFT code", "energy_above_hull_meV_per_atom": 87, "magnetic_order": "none"}, "notes_on_the_results": {"notes": ["Within 1.5 eV of the Fermi level the density of states, per eV and atom and averaged over about 0.1 eV, is highest (1.33) at the upper end of that range. Within 1.5 eV of the Fermi level it is lowest (0.35) at −1.45 eV."]}, "run_times": {"this_property": ["Our DFT code, r²SCAN single point with density of states (10 atoms, 200 k-points, 1,215-point k-mesh for the density of states): 41 s on 16 vCPUs (Intel Xeon)."]}}